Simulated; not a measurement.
{"formula": "CuMg14NiO16", "space_group": "Pmmm", "property": "band gap", "method": {"name": "HSE06, without phonons or spin–orbit coupling", "program": "dft", "known_error": "In our tests on 44 magnetic insulators of 3d metals, HSE06 missed the measured gap, mostly an edge of absorption, by 0.7 eV on average, and was usually too wide."}, "notes": ["HSE06 can hold up moments and open a false gap in a compound that is really a metal, as many with one d electron or a mixed valence are.", "Excitations within a partly filled d shell can absorb light far below this gap.", "The remaining notes are on the crystal's structure and ground state.", "r²SCAN binds monovalent Cu in oxides too weakly against divalent Cu and the metal, by about 0.1 eV for each Cu atom in our test against measurement. So it makes Cu₂O unstable against CuO and Cu, though the real one is stable.", "r²SCAN+U can choose the wrong magnetic order, or give one to a crystal that really has none."], "structure": {"cell": {"a": 4.192, "b": 8.36, "c": 8.48}, "sites": [["Cu", "1a", 0, 0, 0], ["Mg", "1e", 0, 0.5, 0], ["Mg", "1g", 0, 0.5, 0.5], ["Mg", "2o", 0.5, 0.2477, 0], ["Mg", "2p", 0.5, 0.2486, 0.5], ["Mg", "2s", 0.5, 0, 0.2525], ["Mg", "2t", 0.5, 0.5, 0.2501], ["Mg", "4u", 0, 0.2471, 0.2519], ["Ni", "1c", 0, 0, 0.5], ["O", "1b", 0.5, 0, 0], ["O", "1d", 0.5, 0, 0.5], ["O", "1f", 0.5, 0.5, 0], ["O", "1h", 0.5, 0.5, 0.5], ["O", "2m", 0, 0.2449, 0], ["O", "2n", 0, 0.2536, 0.5], ["O", "2q", 0, 0, 0.2591], ["O", "2r", 0, 0.5, 0.2476], ["O", "4v", 0.5, 0.2494, 0.2494]], "relaxed_in": "r²SCAN+U (U = 2.4 eV on Ni)", "starting_structure": "a calculated one from the Materials Project"}, "values": {"band_gap_eV": 2.72, "gap_type": null, "least_direct_gap_eV": null, "sizes_of_the_largest_moments_within_atomic_spheres_μB": {"Ni": 1.67, "Cu": 0.75}}, "ground_state": {"method": "r²SCAN+U", "program": "dft", "energy_above_hull_meV_per_atom": 16, "band_gap_eV": 0.52, "magnetic_order": "antiferromagnetic"}, "notes_on_the_results": {"notes": ["Whether the gap is direct is left open, since the calculated cell, of 64 atoms, is nearly 32 copies of a smaller one, whose bands it folds together."]}, "run_times": {"this_property": ["HSE06 single point with band energies (64 atoms, 8 k-points, bands at 7 k-points, spin-polarised): 50 s on 32 vCPUs (AMD EPYC)."]}}